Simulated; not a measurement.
{"formula": "SnO", "space_group": "P4/nmm", "property": "a dopant's or impurity's charge states, levels and formation energy", "of": {"defect": "V on Sn's site"}, "series": ["Guests on Sn's site in SnO (P4/nmm)", "V on Sn's site in different crystals"], "results": {"r²SCAN+rVV10": {"method": {"name": "r²SCAN+rVV10 supercell at one k-point, searched from several starting structures in PBEsol, corrected for its size, and set against HSE06's band edges, with the energies of the states that are stable or nearly so from a larger supercell of 100 atoms at four k-points", "program": "VASP 6.6.1 for the supercells and the alignment of the band edges, and our DFT code for the host's permittivities, gap in HSE06 and competing phases, with our own scripts for the search, the relaxations and the size correction", "known_error": "As it's run here, against 45 measured levels of 3d metals on a site (19 in Si or Ge), this method was 0.21 eV off on average, or 17% of the gap (101% at worst), and mostly too high, where guessing mid-gap is 24% off. Any that it didn't find in the gap (8) count as at its edge. That missed our pass mark, since it often mistook the change from one guest to another. As it's run here, 30 levels of 3d metals were 0.19 eV from measured ones on average, or 22% of their mean depth, and mostly too high. Any that it didn't find in the gap (1) count as at its edge. For impurities of all sorts it missed our pass mark in Ge, since it lacked over a fifth of the levels and it often mistook the change from one guest to another: 29 levels were 24% of the gap off on average, and mostly too high. The tests of the method as it's run here weren't blind: the calculation, and our rules for which values count, were refined after results on those cases had been seen, though nothing was fitted to them. With earlier builds and no larger supercell, a blind test passed our mark on 28 levels of Ti to Cu, nearly all in tetrahedral semiconductors, whose depths were 0.18 eV from measured ones on average (21% of the mean depth), though both in gaps of over 3.5 eV were 0.8 eV too high. Formation energies were checked only for 8 interstitial 3d metals in Si, and were 0.43 eV (16%) from measured ones on average, and mostly too low.", "formation_energies": "They are VASP's, all lowered by 0.06 eV, which is our DFT code's difference from it on single points at a charge of +1, each with its own elements. That is because VASP's PAW files here are lighter."}, "values": {"host_band_gap_in_HSE06_eV": 0.27, "stable_charges": [1, 0], "transition_levels": [{"charges": "+1/0", "above_valence_band_eV": 0.15, "below_conduction_band_eV": 0.13}], "formation_energy_with_fermi_level_at_valence_band_top_eV": {"+1": 1.67, "0": 1.81, "-1": 2.88}, "formation_energy_with_fermi_level_in_mid_gap_eV": 1.8, "growth_for_these_energies": {"favours_the_defect": "most", "chemical_potentials_from_elements_at_0_K_eV": {"V": -2.4, "Sn": 0.0}, "in_equilibrium_with": ["the phases into which the crystal would decompose, in its place", "elemental Sn", "solid SnO₂ from the Materials Project", "solid V₃O₅ from the Materials Project"]}, "unpaired_electrons": {"+1": 2, "0": 3}}, "bader_charges": {"method": "Bader's partition of r²SCAN+rVV10's density in our DFT code, on VASP's structures and spins, in units of e. They are usually much smaller than formal charges.", "by_the_cell's_charge": {"+1": {"guest": 1.7, "atom_that_it_replaces": 1.33, "nearest_neighbours": [{"element": "O", "count": 4, "mean_charge": -1.3, "in_the_perfect_crystal": -1.33}]}, "0": {"guest": 1.42, "atom_that_it_replaces": 1.33, "nearest_neighbours": [{"element": "O", "count": 4, "mean_charge": -1.34, "in_the_perfect_crystal": -1.33}]}}}, "second_code": {"method": "Our DFT code repeated the stable states in r²SCAN+rVV10 as single points on VASP's structures and spins, with its own PAW files and its own energies of the elements. It then searched each for a lower electronic state, with the spin free and the atoms held. The structures, the band edges, any change in a larger supercell and any hydrogen-like estimate are taken from the first calculation, so those aren't checked.", "levels_above_valence_band": {"(+1/0)": {"VASP_eV": 0.15, "dft_eV": 0.16, "difference_as_percent_of_the_gap": 5.5}}, "formation_energy_from_the_elements_in_mid_gap": {"VASP_eV": -0.53, "dft_eV": -0.6, "difference_as_percent": -11.6}, "search_by_charge": {"+1": "It found no state more than 0.05 eV lower.", "0": "It found no state more than 0.05 eV lower."}}}, "HSE06": {"method": {"name": "HSE06 supercell at one k-point, with the atoms relaxed from where r²SCAN+rVV10 left them after a search in PBEsol, and corrected for its size, with r²SCAN+rVV10's changes of energy in a larger supercell of 100 atoms at four k-points", "program": "Our DFT code, after the semilocal runs in VASP 6.6.1, with our own scripts for the search, the relaxations and the size correction", "known_error": "As it's run here, against 45 measured levels of 3d metals on a site (19 in Si or Ge), this method was 0.18 eV off on average, or 16% of the gap (101% at worst), where guessing mid-gap is 24% off. Any that it didn't find in the gap (7) count as at its edge. That missed our pass mark, since it often mistook the change from one guest to another. As it's run here, 30 levels of 3d metals were 0.18 eV from measured ones on average, or 21% of their mean depth. Any that it didn't find in the gap (5) count as at its edge. For impurities of all sorts it missed our pass mark in Ge, since it lacked over a fifth of the levels and it often mistook the change from one guest to another: 30 levels were 24% of the gap off on average, and mostly too high. The tests of the method as it's run here weren't blind: the calculation, and our rules for which values count, were refined after results on those cases had been seen, though nothing was fitted to them."}, "values": {"host_band_gap_eV": 0.33, "stable_charges": [1, 0], "transition_levels": [{"charges": "+1/0", "above_valence_band_eV": 0.01, "below_conduction_band_eV": 0.32}]}}, "DD-RSH-CAM": {"method": {"name": "DD-RSH-CAM supercell at one k-point, with the atoms relaxed from where r²SCAN+rVV10 left them after a search in PBEsol, and corrected for its size, with r²SCAN+rVV10's changes of energy in a larger supercell of 100 atoms at four k-points", "program": "Our DFT code, after the semilocal runs in VASP 6.6.1, with our own scripts for the search, the relaxations and the size correction", "known_error": "As it's run here, against 42 measured levels of 3d metals on a site (19 in Si or Ge), this method was 0.23 eV off on average, or 19% of the gap (89% at worst), where guessing mid-gap is 24% off. Any that it didn't find in the gap (7) count as at its edge. That missed our pass mark, since it often mistook the change from one guest to another. It gave no value for 3 more. As it's run here, 27 levels of 3d metals were 0.44 eV from measured ones on average, or 51% of their mean depth. We count that as a miss. Any that it didn't find in the gap (7) count as at its edge. It gave no value for 3 more, which may be the harder ones. For impurities of all sorts it missed our pass mark in Ge, since it lacked over a fifth of the levels and it often mistook the change from one guest to another: 30 levels were 23% of the gap off on average, and mostly too high. The tests of the method as it's run here weren't blind: the calculation, and our rules for which values count, were refined after results on those cases had been seen, though nothing was fitted to them."}, "values": {"host_band_gap_eV": 0.56, "stable_charges": [1, 0], "transition_levels": [{"charges": "+1/0", "above_valence_band_eV": 0.02, "below_conduction_band_eV": 0.54}]}}}, "agreement": "The functionals r²SCAN+rVV10, HSE06 and DD-RSH-CAM agree that this defect can turn positive (a donor level), and that it is stable at a charge of +1 and 0. A level counts here however deep it is, and needn't dope the crystal. The one level that can be compared is (+1/0): r²SCAN+rVV10, HSE06 and DD-RSH-CAM put it 56%, 3% and 4% of the way up their gaps, and differ by 53% of the gap. These results aren't independent: the hybrids start from r²SCAN+rVV10's structures and spins, or from each other's, and try no other charge, and r²SCAN+rVV10 takes HSE06's band edges.", "formation_energy_from_the_elements_in_mid_gap": {"about": "The guest comes from its element at 0 K, and any atom that it replaces returns to its own, so no compound limits their chemical potentials. The Fermi level is in the middle of HSE06's gap, and each method has its own lowest charge there. The elements have r²SCAN's structures and magnetic orders in each method, but for weak moments and moves worth under 0.05 eV, and any change that r²SCAN found in a larger supercell is added in each. Unless it's noted otherwise, the r²SCAN and rev-vdW-DF2 values are VASP's, shifted by our DFT code's difference from it on single points in r²SCAN. The HSE06 value comes from the same code and supercells as its levels, with no dispersion forces. The rev-vdW-DF2 value comes from single points in VASP on r²SCAN's structures and spins, at each charge within 0.5 eV of the lowest in r²SCAN. HSE06's and rev-vdW-DF2's formation energies haven't been checked against measurements. The charge in mid-gap is +1 in r²SCAN+rVV10, 0 in HSE06, +1 in rev-vdW-DF2. HSE06's value rests on elemental V, and a hybrid is poorly suited to a metal with partly filled d bands.", "r²SCAN+rVV10": {"program": "VASP, shifted towards our DFT code", "charge": 1, "energy_eV": -0.6}, "HSE06": {"program": "our DFT code", "charge": 0, "energy_eV": -1.59, "by_charge_with_fermi_level_at_valence_band_top_eV": {"+1": -1.61, "0": -1.59}}, "rev-vdW-DF2": {"program": "VASP, shifted towards our DFT code", "charge": 1, "energy_eV": 0.04}, "agreement": {"on_the_sign": "too near zero to tell", "spread_eV": 1.63, "spread_as_percent_of_the_mean_size": 219}}, "explaining_quantities": {"about": "These are for the first supercell, and the charges that came out stable, except those whose energy is only an estimate. Each functional relaxes from the last one's structure, and stops once it's predicted to gain under 8 meV more (16 in r²SCAN, after its first step), so distances may be a few hundredths of an Å off its own minimum, or still the last one's. One k-point can split bonds that should be equal, by as much as 6% for a soft centre in a narrow gap, and so a splitting of that size doesn't show a real distortion. A guest's move off its site may be false too. Orbitals are Kohn–Sham ones at the supercell's one k-point, which misses the band edges, and count from that functional's own valence-band top with no correction for the cell's charge, so they aren't transition levels. The nearest atoms needn't all be bonded.", "host_band_edges_on_r²SCAN+rVV10's_structure_with_the_mean_potentials_aligned": {"r²SCAN+rVV10": {"valence_band_top_eV": 0.0, "conduction_band_bottom_eV": 0.03}, "HSE06": {"valence_band_top_eV": -0.16, "conduction_band_bottom_eV": 0.11}}, "host_static_permittivity_in_r²SCAN_principal_values": [12.6, 22.2, 22.2], "r²SCAN+rVV10": {"moments_and_shares": "within VASP's atomic spheres", "nearest_atoms_of_the_replaced_atom_Å": {"O": [2.22, 2.22, 2.22, 2.22]}, "by_charge": {"+1": {"nearest_atoms_Å": {"O": [1.95, 1.95, 1.96, 1.96]}, "guest_off_its_site_Å": 0.43, "largest_move_of_a_host_atom_Å": 0.08, "the_cell's_moment_μB": 2, "moment_on_the_guest_μB": 1.88, "highest_filled_orbital": {"eV": -0.42, "percent_on_the_guest": 3}, "lowest_empty_orbital": {"eV": 0.32, "percent_on_the_guest": 69}}, "0": {"nearest_atoms_Å": {"O": [1.97, 1.97, 2.06, 2.06]}, "guest_off_its_site_Å": 0.45, "largest_move_of_a_host_atom_Å": 0.08, "the_cell's_moment_μB": 3, "moment_on_the_guest_μB": 2.37, "highest_filled_orbital": {"eV": 0.08, "percent_on_the_guest": 63}, "lowest_empty_orbital": {"eV": 0.95, "percent_on_the_guest": 8}}}}, "HSE06": {"moments_and_shares": "Hirshfeld's and Voronoi's, in our DFT code", "nearest_atoms_of_the_replaced_atom_Å": {"O": [2.21, 2.21, 2.21, 2.21]}, "by_charge": {"+1": {"nearest_atoms_Å": {"O": [1.93, 1.94, 1.94, 1.94]}, "guest_off_its_site_Å": 0.46, "largest_move_of_a_host_atom_Å": 0.09, "the_cell's_moment_μB": 2, "moment_on_the_guest_μB": 1.88, "highest_filled_orbital": {"eV": -0.48, "percent_on_the_guest": 3}, "lowest_empty_orbital": {"eV": 1.05, "percent_on_the_guest": 58}}, "0": {"nearest_atoms_Å": {"O": [1.98, 1.98, 2.07, 2.07]}, "guest_off_its_site_Å": 0.5, "largest_move_of_a_host_atom_Å": 0.09, "the_cell's_moment_μB": 3, "moment_on_the_guest_μB": 2.62, "highest_filled_orbital": {"eV": -0.26, "percent_on_the_guest": 13}, "lowest_empty_orbital": {"eV": 1.35, "percent_on_the_guest": 7}}}}, "DD-RSH-CAM": {"moments_and_shares": "Hirshfeld's and Voronoi's, in our DFT code", "nearest_atoms_of_the_replaced_atom_Å": {"O": [2.2, 2.2, 2.2, 2.2]}, "by_charge": {"+1": {"nearest_atoms_Å": {"O": [1.93, 1.94, 1.94, 1.94]}, "guest_off_its_site_Å": 0.46, "largest_move_of_a_host_atom_Å": 0.08, "the_cell's_moment_μB": 2, "moment_on_the_guest_μB": 1.89, "highest_filled_orbital": {"eV": -0.47, "percent_on_the_guest": 2}, "lowest_empty_orbital": {"eV": 1.34, "percent_on_the_guest": 22}}, "0": {"nearest_atoms_Å": {"O": [2.0, 2.0, 2.08, 2.08]}, "guest_off_its_site_Å": 0.51, "largest_move_of_a_host_atom_Å": 0.1, "the_cell's_moment_μB": 3, "moment_on_the_guest_μB": 2.69, "highest_filled_orbital": {"eV": -0.3, "percent_on_the_guest": 4}, "lowest_empty_orbital": {"eV": 1.59, "percent_on_the_guest": 7}}}}}, "structure": {"host": {"relaxed_in": "r²SCAN+rVV10", "relaxed_by": "our DFT code", "origin_choice": 2, "cell": {"a": 3.795, "c": 4.767}, "sites": [["Sn", "2c", 0.25, 0.25, 0.2403], ["O", "2a", 0.75, 0.25, 0]], "starting_structure": "a measured one from the Crystallography Open Database"}, "defect_in_r²SCAN+rVV10": {"supercell_vectors_Å": [[7.589, -3.795, 4.767], [3.795, 7.589, -4.767], [-3.795, 7.589, 4.767]], "the_16_nearest_atoms_from_the_guest_by_charge_Å": {"+1": [["O", 1.84, -0.01, -0.66], ["O", 0.01, 1.83, -0.68], ["O", 0.0, -1.84, -0.68], ["O", -1.84, 0.01, -0.68], ["Sn", 1.91, 1.89, -1.88], ["Sn", -1.91, 1.9, -1.88], ["Sn", 1.91, -1.9, -1.87], ["Sn", -1.91, -1.91, -1.87], ["Sn", 3.81, 0.0, 0.46], ["Sn", -3.82, 0.0, 0.44], ["Sn", 0.01, -3.82, 0.42], ["Sn", 0.02, 3.82, 0.41], ["Sn", 1.86, 1.84, 2.89], ["Sn", -1.87, -1.85, 2.89], ["Sn", -1.88, 1.85, 2.9], ["Sn", 1.85, -1.88, 2.91]], "0": [["O", 0.01, 1.83, -0.72], ["O", 0.0, -1.83, -0.73], ["O", -1.95, 0.01, -0.65], ["O", 1.96, 0.0, -0.66], ["Sn", 1.93, 1.88, -1.83], ["Sn", -1.93, 1.88, -1.84], ["Sn", 1.94, -1.88, -1.84], ["Sn", -1.95, -1.88, -1.82], ["Sn", 0.01, -3.76, 0.44], ["Sn", 0.01, 3.78, 0.44], ["Sn", 3.8, 0.0, 0.47], ["Sn", -3.81, 0.03, 0.47], ["Sn", 1.86, 1.87, 2.89], ["Sn", 1.86, -1.86, 2.92], ["Sn", -1.89, -1.86, 2.91], ["Sn", -1.89, 1.89, 2.91]]}}}, "notes": {"on all the methods": ["Charges from +3 to −1 were calculated, in a supercell of 48 atoms whose images lie 9.7 Å apart. There, at one mean-value k-point, away from Γ, VASP relaxed 30 defect structures with PBEsol, and then, with r²SCAN+rVV10, the best at each charge that the defect held. A relaxation stops, often at its first step in the second functional, once it is predicted to gain under 4 meV more in the first or 8 meV in the second (16 after its first step), and that gain is counted. One that runs out of steps may have up to 50 meV left. The size correction (after Kumagai and Oba) uses a static permittivity of 13 to 22 by axis. That permittivity may not be converged. Of the structures in PBEsol, 8 began from random distortions, at charges of +1 and 0. Where PBEsol left other forms near the best there, the lowest few were relaxed in r²SCAN+rVV10 too. That stage found no clearly lower state that is counted.", "Only the nearest neighbours are listed, so longer bonds may be left out.", "Every value leaves out spin–orbit coupling.", "The host was relaxed with its symmetry kept. On a coarser k-mesh that both codes took, VASP's gap with the supercell's PAW files differs from our DFT code's in HSE06 by +0.017 eV (+6.2%), and in DD-RSH-CAM by +0.030 eV (+8.4%).", "DD-RSH-CAM's share of exact exchange comes from the electronic permittivity in r²SCAN, and wasn't made self-consistent. Fitted to the screening in the random-phase approximation on r²SCAN's bands, its inverse range is 1.30 Å⁻¹.", "The search can still miss a lower structure. In 91 settled defects of a random sample, twelve further random starting structures at each charge that they held lowered the least energy at some Fermi level by over 0.1 eV in 11, in r²SCAN's first supercell. The median of those falls was 0.4 eV (17% of the gap), and the largest 1.9 eV. Counting unstable charges too, 27 of 424 states fell by over 0.1 eV. This record's values include no such further random structures.", "To scale any error here, 0.1 eV is 37% of this crystal's gap in HSE06. The tests and other runs of ours that the methods' notes cite mostly used earlier builds of the programs."], "on r²SCAN+rVV10": ["Aligned by the mean electrostatic potential, HSE06's valence-band top lies 0.16 eV below r²SCAN+rVV10's, and its conduction-band bottom 0.08 eV above r²SCAN+rVV10's, whose gap is 0.03 eV with the supercell's settings. Since its bands meet or nearly do, r²SCAN+rVV10's edges needn't be the same states as HSE06's, so whatever rests on them is rough. Unless it is said below, a deep level stays put while those edges move, so its depth changes by that edge's shift.", "With r²SCAN+rVV10, VASP also relaxed the states that are stable or nearly so in a larger supercell, of 100 atoms whose images lie 12.3 Å apart, and corrected them likewise. That changed their energies by +0.11 eV at +1 and +0.07 eV at 0. In that cell they and the perfect crystal were last relaxed with four k-points in place of one, which by itself changed their energies by up to 0.03 eV. The results include those changes, while the structures are the first cell's. Any other charge takes the change of the nearest one that was repeated. Counting from the valence-band top, the first cell alone gave (+1/0) at 0.19 eV. A still larger cell might move the formation energy by up to as much again, either way.", "At a charge of +1, with two unpaired electrons and 90% of the atoms' spin on one V, it has 4 O at 1.96 Å, where Sn had 4 O at 2.22 Å, and lies 0.4 Å off the site. At a charge of 0, with three unpaired electrons and 90% of the atoms' spin on one V, it has 4 O at 1.97 to 2.06 Å, where Sn had 4 O at 2.22 Å, and lies 0.5 Å off the site.", "These energies put the crystal 40 meV per atom above its competing phases of other formulas, so it is taken as level with them, which narrows the chemical potentials' range or fixes them.", "Where V has a partly filled d or f shell, its levels are less sure, since r²SCAN misplaces such a shell.", "O₂ is taken as no richer than at 1000 K and 1 bar, and all else is at 0 K.", "The level (+1/0) lies inside r²SCAN's own valence band, and would leave the gap if it moved with that edge to HSE06's.", "The chemical potentials rest on energies at 0 K in r²SCAN+rVV10, by our DFT code, of the elements, the host and any competing phases, each relaxed within its symmetry and searched for lower magnetic states in small cells. Those phases were picked from lists of known and predicted crystals by earlier calculations and learned potentials' estimates, so one may have been missed. Unmeasured cells that seem to be only the host with a little of the guest weren't counted."], "on HSE06": ["Our DFT code then relaxed the perfect cell and three of the defect's structures in HSE06, on the same lattice but without dispersion forces. The perfect cell's atoms moved by up to 0.02 Å, which gained 0.05 eV, and the defect's structures were given the same moves beforehand. The valence-band top and the gap of 0.33 eV are HSE06's by our DFT code for the crystal's own cell, whose atoms were relaxed likewise, but on a k-mesh and with its symmetry kept. That widened the gap by 0.06 eV.", "At each structure's end our DFT code searched for a lower electronic state, with the net spin free. The atoms were held in that search, so it can miss a state that is lower only once they have moved. For the states that count it found none more than 0.03 eV lower.", "With r²SCAN+rVV10, VASP also relaxed the states that are stable or nearly so in a larger supercell, of 100 atoms whose images lie 12.3 Å apart, and corrected them likewise. That changed their energies by +0.11 eV at +1 and +0.07 eV at 0. In that cell they and the perfect crystal were last relaxed with four k-points in place of one, which by itself changed their energies by up to 0.03 eV. HSE06 wasn't run in that cell, and its energies at those charges are given the same changes. Any other charge takes the change of the nearest one that was repeated.", "As the Fermi level rises through the gap, the defect's charge goes from +1 to 0. (+1/0) lies 0.01 eV above the valence-band top and 0.32 eV below the conduction-band bottom. No negative state was found to be stable in the gap.", "Counting from the valence-band top, the study from r²SCAN+rVV10's energies, in HSE06's gap of 0.27 eV on r²SCAN's structure, has (+1/0) at 0.15 eV.", "At a charge of +1, with two unpaired electrons and 93% of the atoms' spin on one V, it has 4 O at 1.94 Å, where Sn had 4 O at 2.21 Å, and lies 0.5 Å off the site. At a charge of 0, with three unpaired electrons and 87% of the atoms' spin on one V, it has 4 O at 1.98 to 2.07 Å, where Sn had 4 O at 2.21 Å, and lies 0.5 Å off the site.", "The defect's own relaxation in HSE06 gained 0.01 eV at +1, 0.02 eV at 0 and 0.03 eV at −1.", "Where V has a partly filled d or f shell, its levels are less sure, since its starting structures and spins come from semilocal functionals, and a hybrid too can misplace such a shell.", "The level (+1/0) lies so near the valence-band top that the charge +1 may not be stable."], "on DD-RSH-CAM": ["Our DFT code then relaxed the perfect cell and three of the defect's structures in DD-RSH-CAM, on the same lattice but without dispersion forces. The perfect cell's atoms moved by up to 0.03 Å, which gained 0.26 eV, and the defect's structures were given the same moves beforehand. The valence-band top and the gap of 0.56 eV are DD-RSH-CAM's by our DFT code for the crystal's own cell, whose atoms were relaxed likewise, but on a k-mesh and with its symmetry kept. That widened the gap by 0.20 eV. DD-RSH-CAM's share of exact exchange falls from 100% at short range to 13% at long range, which is the inverse of the crystal's electronic permittivity, and is half way between at 0.4 Å.", "At each structure's end our DFT code searched for a lower electronic state, with the net spin free. The atoms were held in that search, so it can miss a state that is lower only once they have moved. For the states that count it found none more than 0.03 eV lower.", "With r²SCAN+rVV10, VASP also relaxed the states that are stable or nearly so in a larger supercell, of 100 atoms whose images lie 12.3 Å apart, and corrected them likewise. That changed their energies by +0.11 eV at +1 and +0.07 eV at 0. In that cell they and the perfect crystal were last relaxed with four k-points in place of one, which by itself changed their energies by up to 0.03 eV. DD-RSH-CAM wasn't run in that cell, and its energies at those charges are given the same changes. Any other charge takes the change of the nearest one that was repeated.", "As the Fermi level rises through the gap, the defect's charge goes from +1 to 0. (+1/0) lies 0.02 eV above the valence-band top and 0.54 eV below the conduction-band bottom. No negative state was found to be stable in the gap.", "Counting from the valence-band top, the study from r²SCAN+rVV10's energies, in HSE06's gap of 0.3 eV, has (+1/0) at 0.15 eV. That puts (+1/0) 0.13 eV below HSE06's conduction-band bottom.", "At a charge of +1, with two unpaired electrons and 94% of the atoms' spin on one V, it has 4 O at 1.94 Å, where Sn had 4 O at 2.20 Å, and lies 0.5 Å off the site. At a charge of 0, with three unpaired electrons and 89% of the atoms' spin on one V, it has 4 O at 2.00 to 2.08 Å, where Sn had 4 O at 2.20 Å, and lies 0.5 Å off the site.", "The defect's own relaxation in DD-RSH-CAM gained 0.01 eV at +1, 0.07 eV at 0 and 0.06 eV at −1.", "Where V has a partly filled d or f shell, its levels are less sure, since its starting structures and spins come from semilocal functionals, and a hybrid too can misplace such a shell.", "The level (+1/0) lies so near the valence-band top that the charge +1 may not be stable. In our tests on oxides of Zn, Cd or main-group metals, DD-RSH-CAM's gap was usually wider than the measured one, in nine of them by 0.7 eV on average. So this gap may be too wide, and levels may lie nearer one edge or both than is given."]}, "run_times": ["HSE06 single point, with a search for lower states, in our DFT code (48 atoms): 163 s on 8 vCPUs (AMD EPYC).", "HSE06 relaxation, with a search for lower states, in our DFT code, 4 runs (48 atoms): 127 to 3,679 s each on 8 vCPUs (AMD EPYC, Intel Xeon).", "HSE06 band edges of the host in our DFT code (4 atoms): 5 s on 16 vCPUs (AMD EPYC).", "HSE06 relaxation of the host's own cell in our DFT code (4 atoms): 30 s on 8 vCPUs (Intel Xeon).", "HSE06 band edges of the host in our DFT code (4 atoms): 15 s on 8 vCPUs (AMD EPYC).", "DD-RSH-CAM single point, with a search for lower states, in our DFT code (48 atoms): 249 s on 8 vCPUs (AMD EPYC).", "DD-RSH-CAM relaxation, with a search for lower states, in our DFT code, 4 runs (48 atoms): 233 to 1,946 s each on 8 vCPUs (AMD EPYC, Intel Xeon).", "DD-RSH-CAM band edges of the host in our DFT code (4 atoms): 12 s on 16 vCPUs (AMD EPYC).", "DD-RSH-CAM relaxation of the host's own cell in our DFT code (4 atoms): 20 s on 8 vCPUs (AMD EPYC).", "DD-RSH-CAM band edges of the host in our DFT code (4 atoms): 45 s on 8 vCPUs (Intel Xeon).", "HSE06 single point of a reference in our DFT code, 2 runs (1 to 2 atoms): 21 to 22 s each on 8 vCPUs (AMD EPYC).", "r²SCAN+rVV10 single point, with a search for lower states, in our DFT code, 3 runs (48 atoms): 29 to 81 s each on 8 vCPUs (AMD EPYC, Intel Xeon).", "r²SCAN+rVV10 single point of a reference in our DFT code, 2 runs (1 to 2 atoms): 4 s each on 8 vCPUs (AMD EPYC, Intel Xeon)."]}